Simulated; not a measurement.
{"formula": "C22H32Na2O16", "space_group": "P-1", "property": "electric field gradients and quadrupole couplings", "method": {"name": "r²SCAN+rVV10", "program": "dft", "known_error": "In our tests on 74 crystals, 83 quadrupole couplings of various elements lay typically 10% from the measured ones, and within 25% four times in five, though small ones can be far off."}, "notes": ["The gradients are for atoms at rest. Vzz is the tensor's principal value of largest size. A coupling is the size of eQVzz/h, for the isotope's tabulated quadrupole moment Q (Stone, IAEA, INDC(NDS)-0833, 2021). A site's number counts its element's sites in the structure's order.", "Our tests had no ²H. Where water or a CH₃, NH₃ or NH₄ group turns, a measured coupling is an average, and can be far smaller.", "The remaining notes are on the crystal's structure and ground state.", "The gap in r²SCAN+rVV10 is typically 20 to 30% too narrow, by our tests."], "caution": "Some of these results are doubtful; see the notes after them.", "structure": {"cell": {"a": 5.999, "b": 8.527, "c": 13.555, "alpha": 105.92, "beta": 100.03, "gamma": 91.2}, "sites": [["Na", "1a", 0, 0, 0], ["Na", "1d", 0.5, 0, 0], ["H", "2i", 0.0122, 0.6561, 0.3223], ["H", "2i", 0.0632, 0.437, 0.885], ["H", "2i", 0.1565, 0.7703, 0.8169], ["H", "2i", 0.1988, 0.7099, 0.9131], ["H", "2i", 0.2382, 0.5922, 0.0486], ["H", "2i", 0.2676, 0.8955, 0.7061], ["H", "2i", 0.2201, 0.3704, 0.5725], ["H", "2i", 0.3179, 0.1937, 0.7256], ["H", "2i", 0.2685, 0.305, 0.9767], ["H", "2i", 0.2709, 0.8608, 0.1429], ["H", "2i", 0.3172, 0.0543, 0.1883], ["H", "2i", 0.3023, 0.475, 0.8551], ["H", "2i", 0.3102, 0.2673, 0.0857], ["H", "2i", 0.3344, 0.6033, 0.1651], ["H", "2i", 0.3912, 0.8025, 0.3942], ["H", "2i", 0.4406, 0.1006, 0.4181], ["C", "2i", 0.0334, 0.787, 0.3332], ["C", "2i", 0.0891, 0.121, 0.3573], ["C", "2i", 0.1248, 0.9625, 0.6836], ["C", "2i", 0.1165, 0.2957, 0.3633], ["C", "2i", 0.1527, 0.1285, 0.6948], ["C", "2i", 0.2466, 0.8694, 0.3741], ["C", "2i", 0.2744, 0.0363, 0.3873], ["C", "2i", 0.322, 0.3955, 0.4326], ["C", "2i", 0.3433, 0.4256, 0.5401], ["C", "2i", 0.4664, 0.4306, 0.276], ["C", "2i", 0.481, 0.469, 0.3919], ["O", "2i", 0.0294, 0.6375, 0.6827], ["O", "2i", 0.1957, 0.8108, 0.8927], ["O", "2i", 0.2204, 0.4839, 0.9134], ["O", "2i", 0.2146, 0.6423, 0.1197], ["O", "2i", 0.2661, 0.2176, 0.0097], ["O", "2i", 0.2989, 0.9629, 0.126], ["O", "2i", 0.3759, 0.2939, 0.2209], ["O", "2i", 0.4556, 0.4588, 0.7576]], "relaxed_in": "r²SCAN+rVV10", "starting_structure": "a measured one from the Crystallography Open Database"}, "values": {"sites": {"Na1": {"Vzz_1e21_V_per_m2": 0.55, "asymmetry": 0.43, "Vzz_axis": "at 69° to its shortest bond (to O)", "isotope": "23Na", "quadrupole_coupling_size_MHz": 1.39, "highest_NQR_line_MHz": 0.715}, "Na2": {"Vzz_1e21_V_per_m2": 0.49, "asymmetry": 0.24, "Vzz_axis": "at 72° to its shortest bond (to O)", "isotope": "23Na", "quadrupole_coupling_size_MHz": 1.22, "highest_NQR_line_MHz": 0.616}, "H1": {"Vzz_1e21_V_per_m2": 2.72, "asymmetry": 0.03, "isotope": "2H", "quadrupole_coupling_size_MHz": 0.188, "highest_NQR_line_MHz": 0.143}, "H2": {"Vzz_1e21_V_per_m2": 3.23, "asymmetry": 0.12, "isotope": "2H", "quadrupole_coupling_size_MHz": 0.223, "highest_NQR_line_MHz": 0.174}, "H3": {"Vzz_1e21_V_per_m2": 3.78, "asymmetry": 0.13, "isotope": "2H", "quadrupole_coupling_size_MHz": 0.261, "highest_NQR_line_MHz": 0.205}, "H4": {"Vzz_1e21_V_per_m2": 3.81, "asymmetry": 0.13, "isotope": "2H", "quadrupole_coupling_size_MHz": 0.264, "highest_NQR_line_MHz": 0.207}, "H5": {"Vzz_1e21_V_per_m2": 3.53, "asymmetry": 0.1, "isotope": "2H", "quadrupole_coupling_size_MHz": 0.244, "highest_NQR_line_MHz": 0.189}, "H6": {"Vzz_1e21_V_per_m2": 2.81, "asymmetry": 0.04, "isotope": "2H", "quadrupole_coupling_size_MHz": 0.194, "highest_NQR_line_MHz": 0.148}, "H7": {"Vzz_1e21_V_per_m2": 2.86, "asymmetry": 0.06, "isotope": "2H", "quadrupole_coupling_size_MHz": 0.197, "highest_NQR_line_MHz": 0.151}, "H8": {"Vzz_1e21_V_per_m2": 2.84, "asymmetry": 0.04, "isotope": "2H", "quadrupole_coupling_size_MHz": 0.196, "highest_NQR_line_MHz": 0.149}, "H9": {"Vzz_1e21_V_per_m2": 3.88, "asymmetry": 0.11, "isotope": "2H", "quadrupole_coupling_size_MHz": 0.268, "highest_NQR_line_MHz": 0.209}, "H10": {"Vzz_1e21_V_per_m2": 3.53, "asymmetry": 0.12, "isotope": "2H", "quadrupole_coupling_size_MHz": 0.244, "highest_NQR_line_MHz": 0.19}, "H11": {"Vzz_1e21_V_per_m2": 4.08, "asymmetry": 0.09, "isotope": "2H", "quadrupole_coupling_size_MHz": 0.282, "highest_NQR_line_MHz": 0.218}, "H12": {"Vzz_1e21_V_per_m2": 3.13, "asymmetry": 0.1, "isotope": "2H", "quadrupole_coupling_size_MHz": 0.216, "highest_NQR_line_MHz": 0.168}, "H13": {"Vzz_1e21_V_per_m2": 3.22, "asymmetry": 0.15, "isotope": "2H", "quadrupole_coupling_size_MHz": 0.222, "highest_NQR_line_MHz": 0.175}, "H14": {"Vzz_1e21_V_per_m2": 3.18, "asymmetry": 0.11, "isotope": "2H", "quadrupole_coupling_size_MHz": 0.22, "highest_NQR_line_MHz": 0.171}, "H15": {"Vzz_1e21_V_per_m2": 2.86, "asymmetry": 0.06, "isotope": "2H", "quadrupole_coupling_size_MHz": 0.197, "highest_NQR_line_MHz": 0.151}, "H16": {"Vzz_1e21_V_per_m2": 2.85, "asymmetry": 0.05, "isotope": "2H", "quadrupole_coupling_size_MHz": 0.197, "highest_NQR_line_MHz": 0.15}, "C1": {"Vzz_1e21_V_per_m2": 3.7, "asymmetry": 0.01}, "C2": {"Vzz_1e21_V_per_m2": 2.3, "asymmetry": 0.44}, "C3": {"Vzz_1e21_V_per_m2": 3.42, "asymmetry": 0.14}, "C4": {"Vzz_1e21_V_per_m2": 4.97, "asymmetry": 0.17}, "C5": {"Vzz_1e21_V_per_m2": 3.34, "asymmetry": 0.06}, "C6": {"Vzz_1e21_V_per_m2": 3.07, "asymmetry": 0.07}, "C7": {"Vzz_1e21_V_per_m2": 3.28, "asymmetry": 0.15}, "C8": {"Vzz_1e21_V_per_m2": 2.55, "asymmetry": 0.32}, "C9": {"Vzz_1e21_V_per_m2": 3.09, "asymmetry": 0.12}, "C10": {"Vzz_1e21_V_per_m2": 3.65, "asymmetry": 0.23}, "C11": {"Vzz_1e21_V_per_m2": 2.68, "asymmetry": 0.23}, "O1": {"Vzz_1e21_V_per_m2": -16.6, "asymmetry": 0.14, "isotope": "17O", "quadrupole_coupling_size_MHz": 10.3, "highest_NQR_line_MHz": 3.07}, "O2": {"Vzz_1e21_V_per_m2": -14.7, "asymmetry": 0.75, "isotope": "17O", "quadrupole_coupling_size_MHz": 9.13, "highest_NQR_line_MHz": 2.52}, "O3": {"Vzz_1e21_V_per_m2": -11.9, "asymmetry": 0.89, "isotope": "17O", "quadrupole_coupling_size_MHz": 7.34, "highest_NQR_line_MHz": 1.98}, "O4": {"Vzz_1e21_V_per_m2": -11.9, "asymmetry": 0.9, "isotope": "17O", "quadrupole_coupling_size_MHz": 7.36, "highest_NQR_line_MHz": 1.98}, "O5": {"Vzz_1e21_V_per_m2": -13.7, "asymmetry": 0.84, "isotope": "17O", "quadrupole_coupling_size_MHz": 8.49, "highest_NQR_line_MHz": 2.31}, "O6": {"Vzz_1e21_V_per_m2": -13.8, "asymmetry": 0.89, "isotope": "17O", "quadrupole_coupling_size_MHz": 8.53, "highest_NQR_line_MHz": 2.3}, "O7": {"Vzz_1e21_V_per_m2": -12.2, "asymmetry": 0.5, "isotope": "17O", "quadrupole_coupling_size_MHz": 7.55, "highest_NQR_line_MHz": 2.17}, "O8": {"Vzz_1e21_V_per_m2": -13.0, "asymmetry": 0.61, "isotope": "17O", "quadrupole_coupling_size_MHz": 8.07, "highest_NQR_line_MHz": 2.28}}}, "ground_state": {"method": "r²SCAN+rVV10", "program": "dft", "energy_above_hull_meV_per_atom": 117, "magnetic_order": "none"}, "notes_on_the_results": {"notes": ["Where the asymmetry is near 1, Vzz's sign and axis say little.", "The remaining notes are on the crystal's structure and ground state.", "Its volume ends 7% smaller than in the measured structure from which it began. The calculation leaves out thermal and zero-point expansion."]}, "run_times": {"this_property": ["r²SCAN+rVV10 single point with electric field gradients (72 atoms, 80 k-points): 40 s on 16 vCPUs (AMD EPYC)."]}}